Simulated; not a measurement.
{"formula": "BaNi2Cu", "space_group": "R3m", "property": "orbital make-up of the electronic states", "method": {"name": "r²SCAN, with Löwdin's projections of the states", "program": "our DFT code", "known_error": "In our tests on 61 crystals, our DFT code and VASP agreed within 0.05 eV on a centre and 1 point on a share nine times in ten, but another choice of orbitals often changes a share by 10 to 60% of itself, and typically moves a centre by 0.1 eV, or by 0.3 for an early metal's d and 0.7 for a metal's p."}, "notes": ["Our DFT code projects the states on free atoms' orbitals, made orthogonal by Löwdin's method, and our own script averages over energy, so counts and shares are approximate.", "A shell's centre is the mean energy of the middle 80% of its filled states, over all its element's atoms, and its marks are the means around their 10% and 90% points. Its count includes its share of the bonds, so a formally empty shell has one too.", "Energies are from the Fermi level, and states are counted down to −12 eV, or −17 for Ba 5p. A shell may have gaps between its marks, so its centre is a mean and needn't be a level. Weight in a distant band can pull a mark far out, and the centre too.", "Densities of states are of both spins, and are converged to about 5%, except beside narrow peaks and in dips. Those at the Fermi level are averaged over about 0.1 eV, so beside a steep edge they take in its tail.", "The rest of the states lies in shells that aren't named, such as most elements' outer s, or in no orbital, as between the atoms. Most metals' empty p shells aren't projected on, so their neighbours' counts and shares take in part of that weight.", "The empty d shell of Ba is projected on for the shares, and not for the counts.", "The d shell of Ba is wide enough to take in part of the neighbours' states, so its weight at the Fermi level can be too high.", "These states are calculated without spin–orbit coupling, which would split Ba 5p."], "caution": "The crystal's structure or ground state is in some doubt; see the notes after the results.", "structure": {"cell": {"a": 4.133, "c": 16.121}, "sites": [["Ba", "3a", 0, 0, 0], ["Ni", "3a", 0, 0, 0.1816], ["Ni", "3a", 0, 0, 0.5046], ["Cu", "3a", 0, 0, 0.8162]], "relaxed_in": "r²SCAN", "starting_structure": "a calculated one from the Alexandria database"}, "values": {"filled_shells": {"Ba 5p": {"electrons_per_atom": 6.0, "centre_eV": -13.9, "lower_mark_eV": -14.2, "upper_mark_eV": -13.7}, "Ni 3d": {"electrons_per_atom": 9.0, "centre_eV": -1.67, "lower_mark_eV": -3.3, "upper_mark_eV": -0.6}, "Cu 3d": {"electrons_per_atom": 9.8, "centre_eV": -3.18, "lower_mark_eV": -4.0, "upper_mark_eV": -1.7}}, "states_at_the_fermi_level_per_eV_per_atom": 0.59, "mean_states_per_eV_per_atom_in_ranges_from_the_fermi_level": {"−1.5 to 0 eV": 1.64, "−0.3 to 0 eV": 0.51, "0 to 0.3 eV": 0.73, "0 to 1.5 eV": 0.67}, "shares_at_the_fermi_level_percent": {"Ni 3d": 62, "Ba 5d": 12, "Cu 3d": 5, "the rest": 20}, "states_at_the_fermi_level_per_eV_per_atom_of_its_element": {"Ba 5d": 0.29, "Ni 3d": 0.74, "Cu 3d": 0.12}}, "ground_state": {"method": "r²SCAN", "program": "our DFT code", "energy_above_hull_meV_per_atom": 29, "magnetic_order": "ferromagnetic", "kind_of_order_is_decided_in_this_method": false}, "notes_on_the_results": {"notes": ["Within 1.5 eV of the Fermi level the density of states, per eV and atom and averaged over about 0.1 eV, is highest (3.29) at the lower end of that range. Within 1.5 eV of the Fermi level it is lowest (0.51) at −0.15 eV.", "The remaining notes are on the crystal's structure and ground state.", "Another structure of this formula, one from Alexandria in space group R-3m, lies 11 meV per atom below the crystal.", "The magnetic order is undecided, since the lowest states are too close to rank with confidence. DFT often gives a metal weak moments that the real one lacks, so this one's may not be real."]}, "run_times": {"this_property": ["Our DFT code, r²SCAN single point with density of states, 2 runs (4 atoms, 10×10×10 k-mesh, 19×19×19 k-mesh for the density of states, spin-polarised): 53 to 55 s each on 16 vCPUs (AMD EPYC).", "Of these, the runs added for the analysis of the shells (methods run: r²SCAN) used 15 vCPU-minutes.", "Of these, the runs added for the analysis of the Fermi level (methods run: r²SCAN) used 14 vCPU-minutes.", "A calculation may also rest on runs that weren't added for it."]}}